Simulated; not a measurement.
{"formula": "KInThBr6", "space_group": "P-31c", "property": "electric field gradients and quadrupole couplings", "method": {"name": "r²SCAN+rVV10", "program": "dft", "known_error": "In our tests on 74 crystals, 83 quadrupole couplings of various elements lay typically 10% from the measured ones, and within 25% four times in five, though small ones can be far off."}, "notes": ["The gradients are for atoms at rest. Vzz is the tensor's principal value of largest size. A coupling is the size of eQVzz/h, for the isotope's tabulated quadrupole moment Q (Stone, IAEA, INDC(NDS)-0833, 2021).", "Spin–orbit coupling is left out, which can move the gradients at and beside In and Th. In our tests it moved some heavy elements' by next to nothing, and Bi's in Bi₂Se₃ by over half.", "We haven't compared a gradient at Th with measurement, so the known error doesn't cover it.", "The remaining notes are on the crystal's structure and ground state.", "The gap of a halide in r²SCAN+rVV10 is typically 25 to 35% too narrow, by our tests."], "structure": {"cell": {"a": 8.015, "c": 12.653}, "sites": [["K", "2b", 0, 0, 0], ["In", "2c", "1/3", "2/3", 0.25], ["Th", "2d", "2/3", "1/3", 0.25], ["Br", "12i", 0.0385, 0.3753, 0.6234]], "relaxed_in": "r²SCAN+rVV10", "starting_structure": "a calculated one from the Alexandria database"}, "values": {"sites": {"K": {"Vzz_1e21_V_per_m2": 0.74, "asymmetry": 0.0, "isotope": "39K", "quadrupole_coupling_size_MHz": 1.08, "highest_NQR_line_MHz": 0.539}, "In": {"Vzz_1e21_V_per_m2": 1.69, "asymmetry": 0.0, "isotope": "115In", "quadrupole_coupling_size_MHz": 31.5, "highest_NQR_line_MHz": 5.25}, "Th": {"Vzz_1e21_V_per_m2": 5.72, "asymmetry": 0.0, "isotope": "229Th", "quadrupole_coupling_size_MHz": 430, "highest_NQR_line_MHz": 129}, "Br": {"Vzz_1e21_V_per_m2": -7.38, "asymmetry": 0.56, "Vzz_axis": "at 84° to its shortest bond (to Th)", "isotope": "79Br", "quadrupole_coupling_size_MHz": 55.1, "highest_NQR_line_MHz": 29.0}}}, "ground_state": {"method": "r²SCAN+rVV10", "program": "dft", "energy_above_hull_meV_per_atom": 42, "magnetic_order": "none"}, "notes_on_the_results": {"notes": ["By Löwdin's projections, Br's p orbital along the axis of Vzz holds 1.86 electrons, and the two across it 1.77 each on average. These counts move charge from anions to cations, so they compare only between sites with like neighbours, and to about 0.03 electron. In our tests an imbalance of under 0.2 electron followed the gradient poorly."]}, "run_times": {"this_property": ["r²SCAN+rVV10 single point with electric field gradients (18 atoms, 75 k-points): 14 s on 16 vCPUs (Intel Xeon).", "r²SCAN+rVV10 single point (18 atoms, 75 k-points): 8 s on 16 vCPUs (AMD EPYC).", "Together these used 5.9 vCPU-minutes."]}}